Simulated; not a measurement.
{"formula": "Sr4Zn2In", "space_group": "R-3m", "property": "relaxed structure and formation energy", "method": {"name": "r²SCAN", "program": "dft", "known_error": "On alloys and other crystals with few anions or none in our tests, it missed measured formation enthalpies by 0.05 eV per atom and volumes by 1.5% on average. Its competing phases and elements may have used any of our builds. Put on one zero, their energies agreed within 0.13 meV per atom in nine of ten, but about one magnetic run in fifty ended in another state."}, "notes": ["A learned potential took the relaxation's first steps, and DFT finished it. No distortion of lower symmetry was looked for, except any that an order of spins or orbitals brings, so the crystal may be unstable against one.", "The hull is built from a list of measured and predicted phases of these elements, in the same method. Most of those were relaxed by a learned potential and then loosely by DFT, which in a few left the potential's cell as it was.", "The states at the Fermi level are averaged over about 0.1 eV.", "A label such as Sr1 counts that element's sites, in the structure's order.", "The formation energy is relative to fcc Sr (ferromagnetic in r²SCAN, unlike the real metal; the moments lower that metal by about 8 meV per Sr atom), hcp Zn and tetragonal In.", "Our list of phases has no other structure of this formula, so none was compared."], "structure": {"cell": {"a": 5.571, "c": 27.289}, "sites": [["Sr", "6c", 0, 0, 0.1256], ["Sr", "6c", 0, 0, 0.3773], ["Zn", "6c", 0, 0, 0.2523], ["In", "3a", 0, 0, 0]], "relaxed_in": "r²SCAN", "before_relaxation": {"source": "a calculated one from the Alexandria database", "space_group": "R-3m", "cell": {"a": 5.602, "c": 27.49}, "sites": [["Sr", "6c", 0, 0, 0.1256], ["Sr", "6c", 0, 0, 0.3769], ["Zn", "6c", 0, 0, 0.2527], ["In", "3a", 0, 0, 0]]}}, "values": {"formation_energy_eV_per_atom": -0.227, "energy_above_hull_meV_per_atom": 79, "cohesive_energy_eV_per_atom": 2.02, "band_gap_eV": 0.0, "states_at_fermi_level_per_eV_per_atom": 0.78, "unenhanced_sommerfeld_coefficient_mJ_per_K2_per_mol_of_atoms": 1.84, "density_g_per_cm3": 4.05, "volume_Å3_per_atom": 34.93, "magnetic_order": "none", "dimensions_of_bonding": 3, "is_polar": false, "nearest_neighbours_Å": {"Sr–Zn": 3.37, "Sr–In": 3.43}, "neighbours": {"Sr1": "1 In at 3.43 Å, 4 Zn (3 at 3.44 and 1 at 3.46 Å) and 6 Sr (3 at 3.91 and 3 at 3.92 Å)", "Sr2": "4 Zn (3 at 3.37 and 1 at 3.41 Å), 3 In at 3.43 Å and 6 Sr (3 at 3.91 and 3 at 4.01 Å)", "Zn": "8 Sr at 3.37 to 3.46 Å", "In": "8 Sr at 3.43 Å"}, "shortest_distances_of_other_pairs_Å": {"Zn–In": 3.9}, "lowest_mixture_of_other_formulas": [{"formula": "Sr28In11", "space_group": "Imm2", "share_of_atoms": 0.506, "formation_energy_eV_per_atom": -0.388, "structure_is_from": "the Materials Project"}, {"formula": "SrZn", "space_group": "Pnma", "share_of_atoms": 0.26, "formation_energy_eV_per_atom": -0.201, "structure_is_from": "the Materials Project"}, {"formula": "SrZn2", "space_group": "Imma", "share_of_atoms": 0.234, "formation_energy_eV_per_atom": -0.246, "structure_is_from": "the Materials Project"}], "energy_above_that_mixture_meV_per_atom": 79}, "notes_on_the_results": {"notes": ["No lower state came from starting with parallel or opposed spins."]}, "run_times": {"relaxation_and_ground_state": ["The learned potential PET-MAD, first guess at the structure, which DFT may not use (7 atoms): 13 s on 4 vCPUs (AMD EPYC).", "r²SCAN single point, 6 runs (7 atoms): from 5 s (196 k-points, light settings) to 12 s (196 k-points, spin-polarised, light settings) on 4 vCPUs (AMD EPYC), summing to 57 s.", "r²SCAN single point, 4 runs (14 atoms, spin-polarised, light settings): from 9 s (98 k-points) to 23 s (100 k-points) on 16 vCPUs (AMD EPYC), summing to 54 s.", "r²SCAN relaxation, 4 runs (7 atoms): from 8 s (196 k-points, 3 steps) to 20 s (196 k-points, spin-polarised, 4 steps) on 16 vCPUs (AMD EPYC), summing to 57 s.", "r²SCAN single point with band energies (7 atoms, 196 k-points, bands at 98 k-points): 12 s on 4 vCPUs (AMD EPYC).", "Together these used 35 vCPU-minutes."]}}